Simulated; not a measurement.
{"formula": "V2Pd9Zn", "space_group": "P4/mmm", "property": "relaxed structure and formation energy", "method": {"name": "r²SCAN", "program": "dft", "known_error": "On magnetic metals in our tests, it missed measured formation enthalpies by 0.08 eV per atom and volumes by 2% on average. Its competing phases and elements may have used any of our builds. Put on one zero, their energies agreed within 0.13 meV per atom in nine of ten, but about one magnetic run in fifty ended in another state."}, "notes": ["A learned potential took the relaxation's first steps, and DFT finished it. No distortion of lower symmetry was looked for, except any that an order of spins or orbitals brings, so the crystal may be unstable against one.", "The hull is built from a list of measured and predicted phases of these elements, in the same method. Most of those were relaxed by a learned potential and then loosely by DFT, which in a few left the potential's cell as it was.", "In our tests the cohesive energies of 22 transition metals missed by 0.4 eV per atom on average, and a compound carries its elements' errors in proportion.", "The states at the Fermi level are averaged over about 0.1 eV.", "A label such as Pd1 counts that element's sites, in the structure's order.", "The formation energy is relative to bcc V, fcc Pd (ferromagnetic in r²SCAN, unlike the real metal; the moments lower that metal by about 10 meV per Pd atom) and hcp Zn.", "Our list of phases has no other structure of this formula, so none was compared.", "r²SCAN can give a metal moments that are too large, or that the real one lacks, and can choose the wrong order."], "values": {"formation_energy_eV_per_atom": -0.315, "energy_above_hull_meV_per_atom": 2, "cohesive_energy_eV_per_atom": 4.29, "band_gap_eV": 0.0, "states_at_fermi_level_per_eV_per_atom": 0.79, "unenhanced_sommerfeld_coefficient_mJ_per_K2_per_mol_of_atoms": 1.87, "density_g_per_cm3": 10.72, "volume_Å3_per_atom": 14.52, "magnetic_order": "antiferromagnetic", "kind_of_order_is_decided_in_this_method": true, "net_moment_μB_per_formula_unit": 0.0, "dimensions_of_bonding": 3, "is_polar": false, "nearest_neighbours_Å": {"V–Pd": 2.67, "Pd–Pd": 2.73, "Pd–Zn": 2.73}, "neighbours": {"V": "12 Pd (4 at 2.67, 4 at 2.73 and 4 at 2.79 Å) [cuboctahedron]", "Pd1": "4 Zn at 2.73 Å and 8 Pd at 2.77 Å [cuboctahedron]", "Pd2": "8 Pd at 2.73 Å and 4 V at 2.79 Å [cuboctahedron]", "Pd3": "8 Pd at 2.73 Å and 4 V at 2.73 Å [cuboctahedron]", "Pd4": "2 V at 2.67 Å, 8 Pd (6 at 2.73 and 2 at 2.77 Å) and 2 Zn at 2.77 Å [cuboctahedron]", "Zn": "12 Pd (4 at 2.73 and 8 at 2.77 Å) [cuboctahedron]"}, "shortest_distances_of_other_pairs_Å": {"V–Zn": 3.83, "V–V": 3.86, "Zn–Zn": 3.86}, "lowest_mixture_of_other_formulas": [{"formula": "VPd6Zn", "space_group": "P4/mmm", "share_of_atoms": 0.667, "formation_energy_eV_per_atom": -0.337, "structure_is_from": "Alexandria"}, {"formula": "VPd3", "space_group": "I4/mmm", "share_of_atoms": 0.333, "formation_energy_eV_per_atom": -0.278, "structure_is_from": "the Materials Project"}], "energy_above_that_mixture_meV_per_atom": 2}, "structure": {"cell": {"a": 3.858, "c": 11.705}, "sites": [["V", "2g", 0, 0, 0.3274], ["Pd", "1c", 0.5, 0.5, 0], ["Pd", "2e", 0, 0.5, 0.5], ["Pd", "2h", 0.5, 0.5, 0.3353], ["Pd", "4i", 0, 0.5, 0.1703], ["Zn", "1a", 0, 0, 0]], "relaxed_in": "r²SCAN", "before_relaxation": {"source": "a calculated one from the Alexandria database", "space_group": "P4/mmm", "cell": {"a": 3.892, "c": 11.736}, "sites": [["V", "2g", 0, 0, 0.327], ["Pd", "1c", 0.5, 0.5, 0], ["Pd", "2e", 0, 0.5, 0.5], ["Pd", "2h", 0.5, 0.5, 0.3365], ["Pd", "4i", 0, 0.5, 0.1729], ["Zn", "1a", 0, 0, 0]]}}, "run_times": {"relaxation_and_ground_state": ["The learned potential PET-OMat, first guess at the structure, which DFT may not use (12 atoms): 8 s on 4 vCPUs (AMD EPYC).", "r²SCAN single point, 4 runs (12 atoms): from 12 s (50 k-points, spin-polarised) to 44 s (256 k-points, spin-polarised, light settings) on 4 vCPUs (AMD EPYC), summing to 1.8 min.", "r²SCAN single point, 12 runs (spin-polarised): from 15 s (12 atoms, 486 k-points) to 39 s (24 atoms, 294 k-points) on 16 vCPUs (AMD EPYC), summing to 4.7 min.", "r²SCAN relaxation (12 atoms, 256 k-points, spin-polarised, 5 steps): 20 s on 16 vCPUs (AMD EPYC).", "r²SCAN single point with band energies (24 atoms, 294 k-points, bands at 72 k-points, spin-polarised): 83 s on 16 vCPUs (AMD EPYC).", "Together these used 1.8 vCPU-hours."]}}